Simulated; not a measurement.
{"formula": "Rb2Sn2Ge2O7", "space_group": "P-3m1", "property": "Bader charges", "method": {"name": "r²SCAN, with Bader's analysis of the density", "program": "our DFT code", "known_error": "In our tests on over 100 crystals, our DFT code's and VASP's mean charges of an element differed by 0.01 e in the median, and by about 0.3 e at most, in perchlorates, where our DFT code's match a calculation with all the electrons."}, "notes": ["Sites are numbered by element in the order of the structure's list, and are given only where an element's atoms differ by 0.05 e or more.", "A Bader charge is not an oxidation state: in a salt it's usually smaller, and in an alloy it also counts how the atoms share the space.", "Our own script averages the atoms' charges, and gives any maximum of the density on a bond between two like atoms of a non-metal or metalloid to those atoms.", "The values leave out spin–orbit coupling.", "The remaining notes are on the crystal's structure and ground state.", "The gap in r²SCAN is typically 20 to 30% too narrow, by our tests."], "values": {"mean_charges_e": {"Rb": 0.87, "Sn": 1.34, "Ge": 2.48, "O": -1.34}, "charges_of_unlike_sites_e": {"O1": -1.4, "O2": -1.33}, "mean_basin_volumes_Å3": {"Rb": 24.6, "Sn": 26.5, "Ge": 8.1, "O": 16.5}}, "structure": {"cell": {"a": 5.756, "c": 8.152}, "sites": [["Rb", "2d", "1/3", "2/3", 0.4066], ["Sn", "2d", "1/3", "2/3", 0.8718], ["Ge", "2c", 0, 0, 0.2151], ["O", "1a", 0, 0, 0], ["O", "6i", 0.1663, 0.8337, 0.7166]], "relaxed_in": "r²SCAN", "starting_structure": "a calculated one, made by putting other elements into a structure from the Materials Project or the Crystallography Open Database and relaxing it with the learned potential PET-OMat"}, "ground_state": {"method": "r²SCAN", "program": "our DFT code", "energy_above_hull_meV_per_atom": 0, "magnetic_order": "none"}, "run_times": {"this_property": ["Our DFT code, r²SCAN single point with Bader charges (13 atoms, 240 k-points): 33 s on 4 vCPUs (Intel Xeon)."]}}